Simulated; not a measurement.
{"formula": "Na3VO3S", "space_group": "R3c", "property": "Seebeck coefficient against doping and temperature", "of": {"carriers": "electrons"}, "method": {"name": "Boltzmann equation at a constant relaxation time, on HSE06's bands with spin–orbit coupling, as our own script fitted them to its levels and r²SCAN's", "program": "The DFT code and BoltzTraP2 26.3.1", "known_error": "In our only tests with gaps over 1 eV in r²SCAN, on three oxides and TiCoSb, whose gaps reach 2.2 eV, it fell short of all 14 measured coefficients, typically by a third."}, "notes": ["BoltzTraP2 interpolated the bands from 36 k-points that symmetry leaves distinct, and misses further points near the edges by about 1 meV.", "Each mass is that of one parabolic band with as many electrons and the same conductivity or Seebeck coefficient.", "The values without an axis are for grains of all orientations side by side.", "While one sign of carrier conducts, the coefficient depends on how the relaxation time changes with energy, and not on its length. The second set of values has scattering in proportion to the density of states, which in doped crystals missed measurements by more, nearly always falling short, and sometimes had the wrong sign.", "Doping only moves the Fermi level in the static crystal's bands, which is crude at 10²¹ per cm³. Phonon drag and polarons are left out, and whether the crystal can be so doped or so heated isn't calculated.", "The remaining notes are on the crystal's structure and ground state.", "In a chromate or an alkali metal's vanadate, the gap in r²SCAN can be too wide, as four were by 15 to 23% in our tests."], "caution": "Some of these results are doubtful; see the notes after them.", "structure": {"cell": {"a": 8.51, "c": 12.164}, "sites": [["Na", "18b", -0.0003, 0.309, 0], ["V", "6a", 0, 0, 0.2176], ["O", "18b", 0.0002, 0.1888, 0.1742], ["S", "6a", 0, 0, 0.4009]], "relaxed_in": "r²SCAN", "starting_structure": "a calculated one from the Materials Project"}, "values": {"net_doping_per_cm3": [1e+18, 1e+19, 1e+20, 1e+21], "seebeck_coefficient_microvolt_per_K": {"300 K": [-778, -580, -383, -196], "600 K": [-836, -638, -440, -241], "900 K": [-859, -661, -462, -262]}, "seebeck_coefficient_with_scattering_by_density_of_states_microvolt_per_K": {"300 K": [-684, -486, -291, -120], "600 K": [-799, -600, -403, -212], "900 K": [-843, -644, -446, -250]}, "seebeck_coefficient_by_axis_microvolt_per_K": {"a": {"300 K": [-766, -568, -371, -181], "600 K": [-822, -624, -425, -226], "900 K": [-850, -652, -454, -254]}, "c": {"300 K": [-793, -595, -399, -216], "600 K": [-851, -653, -454, -255], "900 K": [-867, -669, -470, -270]}}, "conductivity_over_relaxation_time_1e18_per_ohm_m_s": {"300 K": [0.0039, 0.039, 0.39, 3.5], "600 K": [0.0024, 0.024, 0.24, 2.3], "900 K": [0.0018, 0.018, 0.18, 1.7]}, "conductivity_over_relaxation_time_by_axis_1e18_per_ohm_m_s": {"a": {"300 K": [0.0033, 0.033, 0.33, 2.9], "600 K": [0.0018, 0.018, 0.18, 1.7], "900 K": [0.0013, 0.013, 0.13, 1.2]}, "c": {"300 K": [0.005, 0.05, 0.5, 4.6], "600 K": [0.0036, 0.036, 0.36, 3.4], "900 K": [0.0028, 0.028, 0.27, 2.7]}}, "fermi_level_above_the_conduction_band_bottom_eV": {"300 K": [-0.17, -0.11, -0.05, 0.02], "600 K": [-0.4, -0.28, -0.16, -0.04], "900 K": [-0.65, -0.47, -0.29, -0.11]}, "conductivity_mass_in_electron_masses": {"300 K": [7.2, 7.2, 7.3, 8.1], "600 K": [12, 12, 12, 12], "900 K": [16, 16, 16, 17]}, "seebeck_mass_in_electron_masses": {"300 K": [9.0, 9.1, 9.1, 9.3], "600 K": [7.1, 7.1, 7.1, 6.8], "900 K": [5.7, 5.7, 5.6, 5.4]}, "highest_power_factor_over_relaxation_time_1e10_W_per_m_K2_s": {"300 K": 13, "600 K": 13, "900 K": 12}, "doping_at_that_power_factor_per_cm3": {"300 K": 1e+21, "600 K": 1e+21, "900 K": 1e+21}, "seebeck_coefficient_at_that_power_factor_microvolt_per_K": {"300 K": -196, "600 K": -241, "900 K": -262}, "gap_of_these_bands_eV": 4.34}, "ground_state": {"method": "r²SCAN", "program": "dft", "energy_above_hull_meV_per_atom": 0, "magnetic_order": "none"}, "notes_on_the_results": {"notes": ["The electrons are so heavy that they may hop rather than move in bands, which the calculation assumes.", "The bands are r²SCAN's, corrected by a fit to HSE06's own levels at 36 k-points. Near the edges the fit misses a point that is left out of it by about 1 meV, on average.", "The bands have a gap of 4.34 eV, against a gap of 3.37 eV in r²SCAN with spin–orbit coupling.", "Within 0.3 eV of their bottom, the conduction bands have minima at Γ (one valley, shared by 2 bands), at the zone-boundary point k = (0.5, 0, 0.5) (3 valleys, 0.22 eV higher) and at the zone-boundary point k = (0.5, 0, 0.5) (3 valleys, 0.25 eV higher). Here k is in the reciprocal axes of the conventional cell. Valleys with a barrier of under 15 meV between them count as one.", "The highest power factor is sought among the dopings of 10¹⁷ to 10²¹ per cm³ that give the coefficient the carriers' own sign, and leave the Fermi level within 0.5 eV of the gap. At 300, 600 and 900 K it is still rising at one of those limits."]}, "run_times": {"this_property": ["r²SCAN+SOC single point with band energies, 3 runs (16 atoms, 50 k-points): from 9 s (bands at 6 k-points) to 24 s (bands at 34 k-points) on 16 vCPUs, summing to 48 s.", "Gaussian-process model of a hybrid's correction to the bands, 3 runs: 2 s each on 4 vCPUs (AMD EPYC), summing to 6 s.", "HSE06+SOC single point with band energies, 3 runs (16 atoms, 3×3×3 k-mesh, light settings): from 2.3 min (bands at 9 k-points) to 8.9 min (bands at 12 k-points) on 16 vCPUs, summing to 19 min.", "BoltzTraP2, band interpolation and Boltzmann transport (16 atoms, 22 bands, 36 irreducible k-points): 7 s on 4 vCPUs (AMD EPYC).", "BoltzTraP2, band interpolation and search for valleys (16 atoms, 22 bands, 36 irreducible k-points): 3 s on 4 vCPUs (AMD EPYC).", "Together these used 5.4 vCPU-hours."]}}